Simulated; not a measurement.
{"formula": "Hf4NbRu5", "space_group": "P4/mmm", "property": "orbital make-up of the electronic states", "method": {"name": "r²SCAN, with Löwdin's projections of the states", "program": "our DFT code", "known_error": "In our tests on 61 crystals, our DFT code and VASP agreed within 0.05 eV on a centre and 1 point on a share nine times in ten, but another choice of orbitals often changes a share by 10 to 60% of itself, and typically moves a centre by 0.1 eV, or by 0.3 for an early metal's d and 0.7 for a metal's p."}, "notes": ["Our DFT code projects the states on free atoms' orbitals, made orthogonal by Löwdin's method, and our own script averages over energy, so counts and shares are approximate.", "A shell's centre is the mean energy of the middle 80% of its filled states, over all its element's atoms, and its marks are the means around their 10% and 90% points. Its count includes its share of the bonds, so a formally empty shell has one too.", "Energies are from the Fermi level, and states are counted down to −12 eV, or −17 for Hf 5d and Nb 4d. A shell may have gaps between its marks, so its centre is a mean and needn't be a level. Weight in a distant band can pull a mark far out, and the centre too.", "Densities of states are of both spins, and are converged to about 5%, except beside narrow peaks and in dips. Those at the Fermi level are averaged over about 0.1 eV, so beside a steep edge they take in its tail.", "The rest of the states lies in shells that aren't named, such as most elements' outer s, or in no orbital, as between the atoms. Most metals' empty p shells aren't projected on, so their neighbours' counts and shares take in part of that weight.", "These states are calculated without spin–orbit coupling, which would split Hf 5d."], "structure": {"cell": {"a": 3.215, "c": 16.065}, "sites": [["Hf", "2g", 0, 0, 0.1981], ["Hf", "2g", 0, 0, 0.3993], ["Nb", "1a", 0, 0, 0], ["Ru", "1d", 0.5, 0.5, 0.5], ["Ru", "2h", 0.5, 0.5, 0.0973], ["Ru", "2h", 0.5, 0.5, 0.2983]], "relaxed_in": "r²SCAN", "starting_structure": "a calculated one from the Alexandria database"}, "values": {"filled_shells": {"Hf 5d": {"electrons_per_atom": 2.9, "centre_eV": -3.32, "lower_mark_eV": -5.1, "upper_mark_eV": -1.4}, "Nb 4d": {"electrons_per_atom": 4.0, "centre_eV": -3.46, "lower_mark_eV": -5.2, "upper_mark_eV": -0.9}, "Ru 4d": {"electrons_per_atom": 7.3, "centre_eV": -3.21, "lower_mark_eV": -4.9, "upper_mark_eV": -1.8}}, "states_at_the_fermi_level_per_eV_per_atom": 0.4, "mean_states_per_eV_per_atom_in_ranges_from_the_fermi_level": {"−1.5 to 0 eV": 0.29, "−0.3 to 0 eV": 0.27, "0 to 0.3 eV": 0.65, "0 to 1.5 eV": 1.08}, "shares_at_the_fermi_level_percent": {"Ru 4d": 52, "Nb 4d": 25, "Hf 5d": 17, "the rest": 6}, "states_at_the_fermi_level_per_eV_per_atom_of_its_element": {"Hf 5d": 0.17, "Nb 4d": 1.0, "Ru 4d": 0.42}}, "ground_state": {"method": "r²SCAN", "program": "our DFT code", "energy_above_hull_meV_per_atom": 21, "magnetic_order": "none"}, "notes_on_the_results": {"notes": ["Within 1.5 eV of the Fermi level the density of states, per eV and atom and averaged over about 0.1 eV, is highest (1.30) at +0.75 eV. Within 1.5 eV of the Fermi level it is lowest (0.21) at −0.40 eV."]}, "run_times": {"this_property": ["Our DFT code, r²SCAN single point with density of states (10 atoms, 363 k-points, 1,600-point k-mesh for the density of states): 17 s on 16 vCPUs (AMD EPYC)."]}}